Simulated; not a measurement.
{"formula": "Y4CuSe3", "space_group": "I4/mmm", "property": "plasma frequency and Fermi velocity", "method": {"name": "r²SCAN", "program": "The DFT code and BoltzTraP2 26.3.1", "known_error": "In our tests on 28 metals, its plasma frequencies missed the measured ones by 13% in the median and were mostly too high, most of all in the magnets Fe and FeSn, at 1.7 and 2.6 times the measured."}, "notes": ["BoltzTraP2 interpolated the bands from 105 irreducible k-points. The sums over the Fermi surface are at 300 K, without spin–orbit coupling. The plasma frequency is Drude's, unscreened. All electrons are taken to have one mean free path λ, which isn't calculated. Correlations that make electrons heavier are left out."], "caution": "The crystal's structure or ground state is in some doubt; see the notes after the results.", "structure": {"cell": {"a": 5.766, "c": 11.482}, "sites": [["Y", "4c", 0, 0.5, 0], ["Y", "4e", 0, 0, 0.2444], ["Cu", "2a", 0, 0, 0], ["Se", "2b", 0, 0, 0.5], ["Se", "4d", 0, 0.5, 0.25]], "relaxed_in": "r²SCAN", "starting_structure": "a calculated one, made by putting other elements into a structure from the Materials Project or the Crystallography Open Database and relaxing it with the learned potential PET-OMat"}, "values": {"plasma_frequency_eV": 2.77, "rms_fermi_velocity_1e5_m_per_s": 3.24, "resistivity_times_mean_free_path_1e-16_ohm_m2": 22.0, "lowest_plasma_frequency_eV": 2.39, "highest_plasma_frequency_eV": 2.95, "resistivity_times_mean_free_path_along_best_axis_1e-16_ohm_m2": 19.3, "resistivity_times_mean_free_path_along_worst_axis_1e-16_ohm_m2": 30.8}, "ground_state": {"method": "r²SCAN", "program": "dft", "energy_above_hull_meV_per_atom": 50, "magnetic_order": "none"}, "notes_on_the_results": {"notes": ["The plasma frequency is 2.95 eV in the ab plane and 2.39 along c, with a root mean square of 2.77. On their own k-mesh, these sums have 0.67 states per eV and atom at the Fermi level.", "The resistivity times λ is 19.3 × 10⁻¹⁶ Ω m² in the ab plane and 30.8 along c, with a harmonic mean of 22.0.", "The remaining notes are on the crystal's structure and ground state.", "Another structure of this formula, one from Alexandria in space group Cmmm, lies 20 meV per atom below the crystal."]}, "run_times": {"this_property": ["r²SCAN single point with band energies, 2 runs (8 atoms, 245 k-points): 19 s (bands at 46 k-points) and 33 s (bands at 105 k-points) on 4 vCPUs (Intel Xeon).", "r²SCAN single point with band energies (8 atoms, 245 k-points, bands at 320 k-points): 9 s on 16 vCPUs (AMD EPYC).", "BoltzTraP2, band interpolation and Boltzmann transport, 2 runs (8 atoms, 4 bands): 3 s (46 irreducible k-points) and 3 s (105 irreducible k-points) on 4 vCPUs (Intel Xeon).", "Together these used 6.3 vCPU-minutes."]}}